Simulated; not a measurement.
{"formula": "Tl2MnCl6", "space_group": "Fm-3m", "property": "orbital make-up of the electronic states", "method": {"name": "r²SCAN+U+rVV10 (U = 1.7 eV on Mn), with Löwdin's projections of the states", "program": "our DFT code", "known_error": "In our tests on eleven compounds of Cr to Ni, VASP's U, which acts on other orbitals than our DFT code's, gave the d states 1 to 9 points more of the valence edge, in one made the lowest empty state another band's, and moved the d states' centre up by up to 0.4 eV and the anion's p down by up to 0.6 in the five where those were compared, while another choice of orbitals often changes a share by 10 to 60% of itself."}, "notes": ["Our DFT code projects the states on free atoms' orbitals, made orthogonal by Löwdin's method, and our own script averages over energy, so counts and shares are approximate.", "A shell's centre is the mean energy of the middle 80% of its filled states, over all its element's atoms, and its marks are the means around their 10% and 90% points. Its count includes its share of the bonds, so a formally empty shell has one too.", "Energies are from the valence-band top, and states are counted down to −12 eV, or −17 for Tl 6s, Tl 6p and Cl 3p. A shell may have gaps between its marks, so its centre is a mean and needn't be a level. Weight in a distant band can pull a mark far out, and the centre too.", "The U lowers the filled states of the shell that it acts on and raises the empty ones, so these figures depend on its size.", "The shares of the highest filled and the lowest empty state are means over any states that are degenerate with them. Those within 0.3 eV can differ, since a flatter band nearby can outweigh that state.", "The rest of the states lies in shells that aren't named, such as most elements' outer s, or in no orbital, as between the atoms. Most metals' empty p shells aren't projected on, so their neighbours' counts and shares take in part of that weight.", "These states are calculated without spin–orbit coupling, which would split Tl 6p.", "The remaining notes are on the crystal's structure and ground state.", "In our tests on five chlorides and bromides, the gap in r²SCAN with a U was up to 1.5 eV too narrow.", "r²SCAN+U+rVV10 can choose the wrong magnetic order, or give one to a crystal that really has none."], "structure": {"cell": {"a": 9.627}, "sites": [["Tl", "8c", 0.25, 0.25, 0.25], ["Mn", "4a", 0, 0, 0], ["Cl", "24e", 0.2374, 0, 0]], "relaxed_in": "r²SCAN+U+rVV10 (U = 1.7 eV on Mn)", "starting_structure": "a calculated one from the Alexandria database"}, "values": {"filled_shells": {"Tl 6s": {"electrons_per_atom": 2.0, "centre_eV": -2.54, "lower_mark_eV": -4.4, "upper_mark_eV": -0.3}, "Tl 6p": {"electrons_per_atom": 0.7, "centre_eV": null, "lower_mark_eV": null, "upper_mark_eV": -1.0}, "Mn 3d": {"electrons_per_atom": 5.0, "centre_eV": -4.07, "lower_mark_eV": -5.0, "upper_mark_eV": -2.0}, "Cl 3p": {"electrons_per_atom": 5.4, "centre_eV": -1.91, "lower_mark_eV": -4.0, "upper_mark_eV": -0.5}}, "shares_within_0.3_eV_of_the_valence_band_top_percent": {"Cl 3p": 71, "Tl 6s": 28, "Mn 3d": 1, "Tl 6p": 1}, "shares_within_0.3_eV_of_the_conduction_band_bottom_percent": {"Cl 3p": 58, "Mn 3d": 38, "the rest": 3}, "shares_of_the_highest_filled_state_percent": {"Cl 3p": 62, "Tl 6s": 38}, "shares_of_the_lowest_empty_state_percent": {"Cl 3p": 53, "Mn 3d": 42, "Tl 6p": 1, "the rest": 4}}, "ground_state": {"method": "r²SCAN+U+rVV10", "program": "our DFT code", "energy_above_hull_meV_per_atom": 46, "magnetic_order": "antiferromagnetic"}, "notes_on_the_results": {"notes": ["Part of Tl 6p lies far down, among the s bands, which pull its lower mark down to −14.6 eV, and can pull its centre too, which comes out at −5.19 eV, so neither is given as a value."]}, "run_times": {"this_property": ["Our DFT code, r²SCAN+U+rVV10 single point with density of states (18 atoms, 75 k-points, 384-point k-mesh for the density of states, spin-polarised): 48 s on 16 vCPUs (Intel Xeon)."]}}